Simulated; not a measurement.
{"formula": "Ca2Pd3ZnAs4", "space_group": "P-4m2", "property": "Bader charges", "method": {"name": "r²SCAN, with Bader's analysis of the density", "program": "our DFT code", "known_error": "In our tests on over 100 crystals, our DFT code's and VASP's mean charges of an element differed by 0.01 e in the median, and by about 0.3 e at most, in perchlorates, where our DFT code's match a calculation with all the electrons."}, "notes": ["Sites are numbered by element in the order of the structure's list, and are given only where an element's atoms differ by 0.05 e or more.", "A Bader charge is not an oxidation state: in a salt it's usually smaller, and in an alloy it also counts how the atoms share the space.", "Our own script averages the atoms' charges, and gives any maximum of the density on a bond between two like atoms of a non-metal or metalloid to those atoms.", "Electrons between the atoms, as in an electride, count as an atom's unless the density has a maximum there."], "structure": {"cell": {"a": 4.24, "c": 10.66}, "sites": [["Ca", "2g", 0, 0.5, 0.2509], ["Pd", "1a", 0, 0, 0], ["Pd", "2g", 0, 0.5, 0.6306], ["Zn", "1b", 0.5, 0.5, 0], ["As", "1c", 0.5, 0.5, 0.5], ["As", "1d", 0, 0, 0.5], ["As", "2g", 0, 0.5, 0.8609]], "relaxed_in": "r²SCAN", "starting_structure": "a calculated one from the Alexandria database"}, "values": {"mean_charges_e": {"Ca": 1.46, "Pd": -0.49, "Zn": 0.47, "As": -0.48}, "charges_of_unlike_sites_e": {"Pd1": -0.42, "Pd2": -0.53, "As1": -0.19, "As2": -0.18, "As3": -0.77}, "mean_basin_volumes_Å3": {"Ca": 14.2, "Pd": 20.6, "Zn": 14.4, "As": 21.8}}, "ground_state": {"method": "r²SCAN", "program": "our DFT code", "energy_above_hull_meV_per_atom": 74, "magnetic_order": "none"}, "run_times": {"this_property": ["Our DFT code, r²SCAN single point with Bader charges (10 atoms, 432 k-points): 47 s on 4 vCPUs (AMD EPYC)."]}}